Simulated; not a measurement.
{"formula": "Ba6Ca7", "space_group": "R-3m", "property": "magnetic moments under pressure", "method": {"name": "r²SCAN, from cells of slightly less and more volume with the shape and atoms relaxed, at 0 K", "program": "dft", "known_error": "In our tests of r²SCAN on three strongly magnetic metals, the net moment's fall with pressure was within 12% of the measured one in two of them, but three times too small in YFe₂, and in 29 crystals whose d ln m/d ln V was 1 or more, another meta-GGA found no magnetic order in half, and typically differed by a factor of two in the rest."}, "caution": "Some of these results are doubtful; see the notes after them.", "values": {"log_moment_slope_with_log_volume": -0.01, "hydrostatic_bulk_modulus_GPa": 12.6}, "structure": {"cell": {"a": 7.739, "c": 41.952}, "sites": [["Ba", "6c", 0, 0, 0.1678], ["Ba", "6c", 0, 0, 0.3495], ["Ba", "6c", 0, 0, 0.452], ["Ca", "3a", 0, 0, 0], ["Ca", "18h", 0.1668, 0.8332, 0.7417]], "relaxed_in": "r²SCAN", "starting_structure": "a calculated one from the Alexandria database"}, "ground_state": {"method": "r²SCAN", "program": "dft", "energy_above_hull_meV_per_atom": 0, "magnetic_order": "ferromagnetic", "kind_of_order_is_decided_in_this_method": false}, "notes_on_the_results": {"notes": ["Those differ slightly, which adds to the error of any difference between the runs, and can by itself fail a check.", "With 2% less and more volume (steps of 0.02 in ln V), and the shape and atoms relaxed, in the same magnetic order, the pressure changes by +0.26 and −0.24 GPa, which is a bulk modulus of 12.6 GPa. Each 1% of volume changes a by 0.33% and c by 0.33%.", "The integral of the spin density's size, which is 0.59 μB per atom, changes by −0.03% when squeezed and by −0.06% when stretched, so d ln m/d ln V is −0.01. The net moment changes by +0.002 and −0.005 μB per formula unit.", "The remaining notes are on the crystal's structure and ground state.", "The magnetic order is undecided, since no other order was obtained on this structure. DFT often gives a metal weak moments that the real one lacks, so this one's may not be real.", "A distortion to a lower symmetry shifts atoms by up to 0.09 Å, which is averaged out in the structure that is given."]}, "run_times": {"this_property": ["r²SCAN relaxation in a fixed cell, 7 runs (13 atoms, 196 k-points, spin-polarised): from 2.7 min (2 steps) to 5.7 min (3 steps) on 16 vCPUs (AMD EPYC), summing to 28 min.", "r²SCAN relaxation in a fixed cell (13 atoms, 196 k-points, spin-polarised, 3 steps): 11 min on 32 vCPUs (AMD EPYC).", "Together these used 13 vCPU-hours."]}}